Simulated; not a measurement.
{"formula": "Ba2Ag3Al", "space_group": "Fmmm", "property": "orbital make-up of the electronic states", "method": {"name": "r²SCAN, with Löwdin's projections of the states", "program": "our DFT code", "known_error": "In our tests on 61 crystals, our DFT code and VASP agreed within 0.05 eV on a centre and 1 point on a share nine times in ten, but another choice of orbitals often changes a share by 10 to 60% of itself, and typically moves a centre by 0.1 eV, or by 0.3 for an early metal's d and 0.7 for a metal's p."}, "notes": ["Our DFT code projects the states on free atoms' orbitals, made orthogonal by Löwdin's method, and our own script averages over energy, so counts and shares are approximate.", "A shell's centre is the mean energy of the middle 80% of its filled states, over all its element's atoms, and its marks are the means around their 10% and 90% points. Its count includes its share of the bonds, so a formally empty shell has one too.", "Energies are from the Fermi level, and states are counted down to −12 eV, or −17 for Ba 5p and Al 3p. A shell may have gaps between its marks, so its centre is a mean and needn't be a level. Weight in a distant band can pull a mark far out, and the centre too.", "Densities of states are of both spins, and are converged to about 5%, except beside narrow peaks and in dips. Those at the Fermi level are averaged over about 0.1 eV, so beside a steep edge they take in its tail.", "The rest of the states lies in shells that aren't named, such as most elements' outer s, or in no orbital, as between the atoms. Most metals' empty p shells aren't projected on, so their neighbours' counts and shares take in part of that weight.", "The empty d shell of Ba is projected on for the shares, and not for the counts.", "The d shell of Ba is wide enough to take in part of the neighbours' states, so its weight at the Fermi level can be too high.", "These states are calculated without spin–orbit coupling, which would split Ba 5p."], "caution": "The crystal's structure or ground state is in some doubt; see the notes after the results.", "structure": {"cell": {"a": 9.323, "b": 9.47, "c": 16.479}, "sites": [["Ba", "8f", 0.25, 0.25, 0.25], ["Ba", "8g", 0.2431, 0, 0], ["Ag", "8i", 0, 0, 0.1729], ["Ag", "16m", 0, 0.2408, 0.4143], ["Al", "8i", 0, 0, 0.3345]], "relaxed_in": "r²SCAN", "starting_structure": "a calculated one from the Alexandria database"}, "values": {"filled_shells": {"Ba 5p": {"electrons_per_atom": 6.0, "centre_eV": -14.05, "lower_mark_eV": -14.2, "upper_mark_eV": -13.9}, "Ag 4d": {"electrons_per_atom": 9.9, "centre_eV": -4.96, "lower_mark_eV": -5.6, "upper_mark_eV": -4.3}, "Al 3p": {"electrons_per_atom": 2.8, "centre_eV": -1.63, "lower_mark_eV": -5.5, "upper_mark_eV": -0.2}}, "states_at_the_fermi_level_per_eV_per_atom": 0.7, "mean_states_per_eV_per_atom_in_ranges_from_the_fermi_level": {"−1.5 to 0 eV": 0.42, "−0.3 to 0 eV": 0.63, "0 to 0.3 eV": 0.65, "0 to 1.5 eV": 0.82}, "shares_at_the_fermi_level_percent": {"Ba 5d": 37, "Al 3p": 34, "Ag 4d": 3, "the rest": 26}, "states_at_the_fermi_level_per_eV_per_atom_of_its_element": {"Ba 5d": 0.78, "Ag 4d": 0.042, "Al 3p": 1.42}}, "ground_state": {"method": "r²SCAN", "program": "our DFT code", "energy_above_hull_meV_per_atom": 63, "magnetic_order": "ferromagnetic", "kind_of_order_is_decided_in_this_method": false}, "notes_on_the_results": {"notes": ["Within 1.5 eV of the Fermi level the density of states, per eV and atom and averaged over about 0.1 eV, is highest (1.32) at +1.20 eV. Within 1.5 eV of the Fermi level it is lowest (0.28) at −1.00 eV.", "The remaining notes are on the crystal's structure and ground state.", "The magnetic order is undecided, since no order with opposed spins was tried. DFT often gives a metal weak moments that the real one lacks, so this one's may not be real."]}, "run_times": {"this_property": ["Our DFT code, r²SCAN single point with density of states, 4 runs (12 atoms, 11×11×11 k-mesh for the density of states, spin-polarised): from 2.2 min (6×6×6 k-mesh) to 3.0 min (9×9×9 k-mesh) on 16 vCPUs (AMD EPYC), summing to 10 min.", "Of these, the runs added for the analysis of the shells (methods run: r²SCAN) used 85 vCPU-minutes.", "Of these, the runs added for the analysis of the Fermi level (methods run: r²SCAN) used 78 vCPU-minutes.", "A calculation may also rest on runs that weren't added for it."]}}